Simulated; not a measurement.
{"formula": "Co2S3", "space_group": "Pbcn", "property": "band gap under pressure", "method": {"name": "r²SCAN, from cells of slightly less and more volume with the shape and atoms relaxed, at 0 K", "program": "dft", "known_error": "In our tests of r²SCAN on nine mostly stiff crystals without moments, the gap's dE/d ln V was on average 1.0 eV from the measured one and its dE/dP 7 meV per GPa, though a soft crystal's error per GPa can be many times that."}, "caution": "Some of these results are doubtful; see the notes after them.", "values": {"gap_slope_with_pressure_meV_per_GPa": -4.5, "gap_slope_with_log_volume_eV": 0.67, "least_direct_gap_slope_with_log_volume_eV": 0.49, "hydrostatic_bulk_modulus_GPa": 148}, "structure": {"cell": {"a": 8.127, "b": 5.704, "c": 5.83}, "sites": [["Co", "8d", 0.1052, 0.2487, 0.0342], ["S", "4c", 0, 0.5482, 0.25], ["S", "8d", 0.1524, 0.1099, 0.3967]], "relaxed_in": "r²SCAN", "starting_structure": "a calculated one from the Open Quantum Materials Database"}, "ground_state": {"method": "r²SCAN", "program": "dft", "energy_above_hull_meV_per_atom": 46, "band_gap_eV": 0.07, "magnetic_order": "none"}, "notes_on_the_results": {"notes": ["With 1% less and more volume (steps of 0.01 in ln V), and the shape and atoms relaxed, the pressure changes by +1.51 and −1.44 GPa, which is a bulk modulus of 148 GPa. Each 1% of volume changes a by 0.36%, b by 0.31% and c by 0.33%.", "The r²SCAN gap changes by −9 meV when squeezed and by +5 meV when stretched, so dE/d ln V is 0.67 eV and dE/dP is −4.5 meV per GPa. The two sides differ, so that slope is rough.", "The least direct gap changes by −5 meV when squeezed and by +5 meV when stretched, so its dE/d ln V is 0.49 eV and its dE/dP is −3.3 meV per GPa.", "A slope of under 1 eV in the volume is within the method's error, so even its sign is unsure.", "The remaining notes are on the crystal's structure and ground state.", "Another structure of this formula, one from the Materials Project in space group R-3c, lies 22 meV per atom below the crystal.", "In r²SCAN, a gap as narrow as this crystal's is often half the real one, or less."]}, "run_times": {"this_property": ["r²SCAN relaxation in a fixed cell, 6 runs (20 atoms, 350 k-points): from 20 s (2 steps) to 62 s (4 steps) on 16 vCPUs (Intel Xeon), summing to 3.9 min.", "r²SCAN single point with band energies, 3 runs (20 atoms): from 25 s (200 k-points, bands at 149 k-points) to 29 s (200 k-points, bands at 148 k-points) on 16 vCPUs (Intel Xeon), summing to 80 s.", "Together these used 84 vCPU-minutes."]}}